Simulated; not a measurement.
{"formula": "La2Co2Zn", "space_group": "C2/c", "property": "altermagnetism and spin splitting", "method": {"name": "r²SCAN", "program": "dft", "known_error": "Its classing of a given order agreed with a second analysis for all 137 antiferromagnets in our tests, so it is as sure as the calculated order and structure."}, "notes": ["These values belong to the calculated collinear order, which may well not be the real one, and another order would have others.", "The remaining notes are on the crystal's structure and ground state.", "r²SCAN puts the magnetic metals Cr, Fe and Co too low in energy beside many of their compounds, so one that has been made can seem unstable, most of all where that element is among its competing phases.", "r²SCAN can give a metal moments that are too large, or that the real one lacks, and can choose the wrong order."], "caution": "The crystal's structure or ground state is in some doubt; see the notes after the results.", "structure": {"cell": {"a": 9.434, "b": 5.729, "c": 7.924, "beta": 108.52}, "sites": [["La", "8f", 0.1445, 0.1539, 0.1523], ["Co", "8f", 0.1428, 0.3467, 0.5204], ["Zn", "4e", 0, 0.6261, 0.25]], "relaxed_in": "r²SCAN", "starting_structure": "a calculated one from the Alexandria database"}, "values": {"is_altermagnet": false, "largest_spin_moment_within_a_sphere_μB": 1.01, "best_other_order_less_best_altermagnet_meV_per_magnetic_atom": -17}, "ground_state": {"method": "r²SCAN", "program": "dft", "energy_above_hull_meV_per_atom": 120, "magnetic_order": "antiferromagnetic"}, "notes_on_the_results": {"notes": ["In the calculated order, spins are parallel out to 2.42 Å, and opposed in all of the Co–Co pairs at 3.15 Å and in none at 4.28 Å. The real crystal's pattern can be another.", "It isn't an altermagnet, since a translation takes one spin's atoms to the other's, which makes the two spins' bands the same at every k-point. Of the orders that were searched, the best altermagnet lies 17 meV per Co higher. That compares the best order of each sort on the structure and k-points of the search's rougher runs, and so leaves out what each gains by relaxing.", "The remaining notes are on the crystal's structure and ground state.", "Learned potentials relaxed some other structures of this formula and put them higher, and DFT didn't calculate them, so one may still be lower."]}}